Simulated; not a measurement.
{"property": "adsorption energy", "adsorbate": "SiH4", "adsorbate_name": "silane", "adsorbate_formula": "H4Si", "surface": "bare TiN(100)", "series": ["Adsorption of the hydrides of Si, P, S and Cl on bare TiN(100), changing the element", "Adsorption of the chlorosilanes on bare TiN(100), changing the number of Cl", "Adsorption of the methylsilanes on bare TiN(100), changing the number of methyl groups", "Adsorption of the dimethylaminosilanes on bare TiN(100), changing the number of amino groups", "Adsorption of SiHx on bare TiN(100), changing the number of H", "Adsorption of the compounds SiX4 on bare TiN(100), changing the ligands", "Adsorption of SiH4 on the bare (100) faces of cubic nitrides and carbides, changing the compound", "Adsorption of SiH4 on the metals, nitrides and oxides that meet in selective deposition, changing the surface"], "definition": "The energy of the slab with one adsorbate, less those of the relaxed clean slab and the free adsorbate, so that a negative one means binding. It has no zero-point, thermal or spin–orbit term.", "method": "Plane-wave PAW DFT, with a dipole correction and Gaussian smearing of 0.2 eV, extrapolated to none. r²SCAN+rVV10 relaxed the slabs at a cutoff of 570 eV with a shifted 2×2 mesh, and their energies are single points with a Γ-centred 3×3 mesh. rev-vdW-DF2, vdW-DF2 and RPBE each relaxed the lowest structure and its references again, with no search of its own (so a looser form may be lower in it) and with the slab scaled to its own lattice, at 510 eV (570 for vdW-DF2). The free adsorbate is in a box, at Γ with 0.01 eV of smearing. The DFT code's cutoffs are the middle of a smooth edge, and its single points have its search for lower electronic states. The slab's runs have no spin.", "slab": "The slab was cut from the bulk crystal, with 4 atomic layers. The lowest 2 are held at the bulk's places. Its cell has 52 Ti and 52 N, and one adsorbate on one side, which is 0.86 per nm².", "search": "The learned potential PET-MAD with D3 and another learned potential proposed poses from 208 starts and 48 further moves. DFT took a few steps in 10 trials, and went on to relax 3. The search was for the whole molecule, and didn't look for its reactions, whose products may lie much lower. Starts were put in contact, so a barrier may lie between the gas and a structure here.", "known_errors": "Against 5 measured energies of small molecules on RuO₂, IrO₂ and TiN, r²SCAN+rVV10 failed our check. It missed them by 0.47 eV on average (41% of their mean), mostly binding too strongly. The other methods' errors in the energies were 31% in rev-vdW-DF2, 17% in vdW-DF2 and 36% in RPBE. None of those adsorbates had Si. Against the RPA on its own structures, on Cu, Ru, Mo and TiN, r²SCAN+rVV10 bound molecules more strongly by 0.42 eV on average (44%, in 38 cases), and atoms and radicals by 0.45 eV (12%, in 17). rev-vdW-DF2 did so by 21% and 13%. In 70 random cases, two searches that were at least as thorough as this one differed by over 0.05 eV in five (by up to 1.2 eV, or about 50%), and in a sixth only one of them found a minimum with the molecule whole. So a lower structure is missed in a few per cent or more. In 25 cases, 1.3 to 2 times the area moved the energy by 0.02 eV on average (1%), and 0.19 at most. On ten metallic faces two more held layers moved CO's and O's energies by 0.06 eV on average (2%), and by 0.13 at most. ", "adsorption_energy_eV": {"r²SCAN+rVV10": -0.84, "rev-vdW-DF2": -0.59, "vdW-DF2": -0.1, "RPBE": 0.09}, "agreement": "The functionals disagree on the sign, which is negative only in r²SCAN+rVV10, rev-vdW-DF2 and vdW-DF2. They span 0.93 eV, or 111% of r²SCAN+rVV10's value.", "in_r²SCAN+rVV10": {"geometry": {"about": "A bond here is a distance within 0.4 Å of the sum of two covalent radii, or 0.3 Å with H.", "binding": "Its Si is bonded to 1 N of the surface; 2 of its H are each bonded to 1 Ti of the surface.", "bonds_to_the_surface": {"adsorbate Si (which had bonds to 4 H) to surface N (which had bonds to 5 Ti)": {"ang": [1.75], "bond_index_ICOBI": [0.79]}, "adsorbate H (which had bonds to 1 Si) to surface Ti (which had 5 N among its neighbours)": {"ang": [1.95, 1.95], "bond_index_ICOBI": [0.23, 0.23]}}, "height_of_its_lowest_Si_over_the_outermost_N_and_Ti_ang": 1.83, "its_most_changed_bonds_free_and_adsorbed_ang": {"Si–H": [[1.481, 1.659], [1.481, 1.658], [1.481, 1.512], [1.481, 1.508]]}, "largest_move_in_the_slab_but_for_H_ang": {"Ti": 0.13}, "shortest_distance_to_its_periodic_images_ang": 7.54}, "parts_of_the_energy_eV": {"straining_the_slab": 0.4, "straining_the_adsorbate": 2.9, "joining_the_two_in_those_shapes": -4.14}, "rVV10's_term_within_the_whole_eV": -0.27, "bader_charges_e": {"net_on_the_adsorbate's_atoms": 0.1, "at_its_closest_bonds_before_and_after": {"adsorbate Si (which had bonds to 4 H)": [2.77, 2.87], "surface N (which had bonds to 5 Ti)": [-1.78, -2.08], "adsorbate H (which had bonds to 1 Si)": [-0.69, -0.69], "surface Ti (which had 5 N among its neighbours)": [1.84, 1.86]}}, "dipole_of_the_free_adsorbate_debye": 0.0, "work_function_clean_and_covered_eV": [2.78, 3.15], "d_band_centre_of_the_clean_site_from_the_fermi_level_eV": {"Ti": 0.83}, "vibrations": {"about": "Harmonic and unscaled. The slab is fixed but for atoms bonded to the adsorbate (unless 6.5 or more times as heavy as their partner), so some modes are partly the slab's. The zero-point change is with all of it fixed. The adsorbed list has only modes with over 12% of their kinetic energy on the adsorbate, so it may lack the Si–N stretching against the surface, in which mostly the slab's lighter atom moves. Modes against the surface are rough, and those under 100 cm⁻¹ aren't listed.", "free_per_cm": [2243, 2243, 2242, 2233, 977, 977, 908, 907, 907], "adsorbed_per_cm": [2056, 2029, 1456, 1432, 1289, 1269, 1087, 915, 797, 667, 588, 523, 521, 387, 241, 233], "change_of_zero_point_energy_on_adsorption_eV": 0.05}, "other_relaxed_structures": [{"binding": "Its Si is bonded to 1 N of the surface; 4 of its H are each bonded to 1 Ti of the surface.", "closest_bonds": ["adsorbate Si (which had bonds to 4 H) to surface N (which had bonds to 5 Ti), 1.74 Å", "adsorbate H (which had bonds to 1 Si) to surface Ti (which had 5 N among its neighbours), 2.14 Å"], "energy_from_the_same_zero_eV": -0.8}, {"binding": "2 of its H are each bonded to 1 Ti of the surface.", "closest_bonds": ["adsorbate H (which had bonds to 1 Si) to surface Ti (which had 5 N among its neighbours), 2.20 Å", "adsorbate H (which had bonds to 1 Si) to surface Ti (which had 5 N among its neighbours), 2.20 Å"], "energy_from_the_same_zero_eV": -0.5}], "structure": {"about": "In Å, from the slab's nearest atom, with z along the outward normal.", "cell_ang": [[10.77, 0.0, 0.0], [0.0, 10.77, 0.0], [0.0, 0.0, 23.0]], "adsorbate": ["Si 0.02 0.00 1.75", "H 0.34 -1.62 1.79", "H -0.30 1.63 1.79", "H 1.37 0.27 2.38", "H -1.29 -0.25 2.46"], "nearest_atoms_of_the_slab": ["N 0.00 0.00 0.00", "Ti -0.42 2.17 -0.08", "Ti 0.43 -2.17 -0.08", "Ti 2.19 0.43 -0.16", "Ti -2.19 -0.43 -0.16", "N 1.68 2.49 -0.03", "N 2.50 -1.65 -0.03", "N -1.67 -2.49 -0.02", "N -2.50 1.65 -0.02", "N 0.84 -4.15 0.01", "N -0.83 4.15 0.01", "N 4.16 0.84 0.00", "N -4.15 -0.83 0.00", "Ti 2.92 -3.72 -0.16", "Ti 1.25 4.58 -0.16", "Ti -2.91 3.73 -0.16", "Ti -1.25 -4.58 -0.16", "Ti 0.00 0.00 -2.14"]}}, "as_the_other_functionals_relaxed_it": {"rev-vdW-DF2": {"lattice_longer_by_percent": 0.1, "bond_from_its_Si_to_N_ang": 1.77}, "vdW-DF2": {"lattice_longer_by_percent": 2.5, "bond_from_its_Si_to_N_ang": 1.78}, "RPBE": {"lattice_longer_by_percent": 1.2, "bond_from_its_Si_to_N_ang": 1.78}}, "orbital_levels_from_the_vacuum_eV": {"about": "An empty level within 1.2 eV of the vacuum is left out.", "r²SCAN+rVV10": {"free_adsorbate": {"highest_filled": -8.83}}}, "runs_below": "They are those on the slab with its adsorbate, and any that ran out of memory. The references' had like inputs, and are left out with their warnings. The first steps were stopped after six on purpose, which the DFT code can call a failure.", "run_times": ["relaxations with a learned potential, and not DFT (109 atoms): 16 s on one shared H100.", "search for poses with the learned potential PET-MAD-S 1.6.0 and D3 (109 atoms): 1,108 s on 16 vCPUs (AMD EPYC).", "r²SCAN+rVV10 first steps from several poses in the DFT code, 3 runs (109 atoms): 484 to 893 s each on 8 vCPUs (AMD EPYC).", "r²SCAN+rVV10 relaxation (109 atoms): 172 s on 8 vCPUs (AMD EPYC).", "r²SCAN+rVV10 forces at displaced structures, for vibrations, in the DFT code (109 atoms): 2,157 s on 8 vCPUs (AMD EPYC).", "run in the DFT code that needed more memory: 537 s on 8 vCPUs (AMD EPYC).", "r²SCAN+rVV10 single point (109 atoms): 349 s on 16 vCPUs (AMD EPYC).", "r²SCAN+rVV10 single point, 2 runs (109 atoms): 422 to 545 s each on 8 vCPUs (AMD EPYC).", "rev-vdW-DF2 relaxation (109 atoms): 246 s on 8 vCPUs (AMD EPYC).", "rev-vdW-DF2 single point (109 atoms): 152 s on 8 vCPUs (AMD EPYC).", "vdW-DF2 relaxation (109 atoms): 223 s on 8 vCPUs (AMD EPYC).", "vdW-DF2 single point (109 atoms): 193 s on 8 vCPUs (AMD EPYC).", "RPBE relaxation (109 atoms): 80 s on 8 vCPUs (AMD EPYC).", "RPBE single point (109 atoms): 119 s on 8 vCPUs (AMD EPYC)."]}